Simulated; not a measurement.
{"formula": "HfAt2O7", "space_group": "Cmcm", "property": "refractive index and optical absorption", "method": {"name": "r²SCAN with spin–orbit coupling, by independent particles, with the shift that would give HSE06's gap without the coupling, and without excitons, local fields or phonons", "program": "dft", "known_error": "In our tests it missed 15 measured gaps of compounds of Tl, Pb or Bi by 0.4 eV on average, mostly too low, and eight refractive indices were 4% too high."}, "notes": ["Each transition is smeared by 0.1 eV, which limits how well an onset is placed.", "The remaining notes are on the crystal's structure and ground state.", "Nearly all the compounds of At from which the hull is built are copies of like elements' compounds, so a missing competing phase is likelier than usual.", "Spin–orbit coupling, left out unless a result names it, is strong in At. In our r²SCAN tests it raised four astatides' formation energies by 0.2 eV per At atom, lowered KAtF₄'s by as much, and narrowed the astatides' gaps by up to 0.9 eV.", "The gap in r²SCAN is typically 20 to 30% too narrow, by our tests.", "With spin–orbit coupling a gap in r²SCAN is usually too narrow, so it needn't be nearer the real one than the gap without."], "structure": {"cell": {"a": 10.647, "b": 7.989, "c": 7.452}, "sites": [["Hf", "4a", 0, 0, 0], ["At", "8g", 0.2408, 0.2619, 0.25], ["O", "4c", 0, 0.0954, 0.25], ["O", "8g", 0.1906, 0.5337, 0.25], ["O", "16h", 0.1397, 0.1787, 0.5543]], "relaxed_in": "r²SCAN", "starting_structure": "a guess, made by putting other elements into another crystal's structure, with its cell estimated from like compounds, by learned potentials and a fit to DFT's volumes"}, "values": {"refractive_index_at_long_wavelengths": 2.28, "electronic_permittivity": 5.18, "refractive_index_at_589_nm": 2.42, "refractive_index_at_589_nm_by_polarisation": {"along a": 2.12, "along b": 2.74, "along c": 2.36}, "birefringence_at_long_wavelengths": 0.467, "birefringence_at_589_nm": 0.626, "abbe_number": 10, "onset_of_direct_absorption_at_1_per_μm_eV": 3.18, "onset_above_band_gap_eV": 0.09, "onset_of_direct_absorption_at_10_per_μm_eV": 3.27, "direct_absorption_at_589_nm_per_μm": 0, "efficiency_of_an_ideal_solar_cell_0.5_μm_thick_by_direct_absorption_percent": 2.8}, "ground_state": {"method": "r²SCAN", "program": "dft", "energy_above_hull_meV_per_atom": 23, "magnetic_order": "none"}, "notes_on_the_results": {"notes": ["Every transition is moved up by 0.71 eV, which without the coupling would make the least direct gap 4.01 eV, as in HSE06. The coupling narrows r²SCAN's least direct gap by 0.83 eV, to 2.47 eV, which the shift makes 3.18 eV. It narrows r²SCAN's band gap by 0.91 eV, and the same change turns the 4.00 eV in HSE06 into 3.09 eV.", "The polarisations' onsets lie close together: their spread, from where one reaches 1 per μm to where all do, is 0.06 eV.", "Up to 10 eV, the mean ε₂, smoothed by 0.1 eV, has peaks of 4.6 at 4.9 eV and 5.7 at 6.6 eV.", "Sunlight (AM1.5G) offers 1.4 mA/cm² above the band gap of 3.09 eV, of which a film 500 nm thick on a mirror, with no reflection at its front, absorbs 1.1 by direct transitions. With only the radiative loss of a perfect absorber with that gap, a film's efficiency would be 2.8%.", "Without the coupling, by the same functional and shift, absorption would reach 1 per μm at 4.23 eV, which is 0.23 eV above its band gap of 4.00 eV; the spread between polarisations would be 0.13 eV; the index at 589 nm would be 2.28; the Abbe number would be 19.0; a film's efficiency would be 0.0%."]}, "run_times": {"this_property": ["r²SCAN single point (20 atoms, 36 k-points): 9 s on 4 vCPUs (AMD EPYC).", "HSE06 single point with band energies (20 atoms, 3×3×3 k-mesh, bands at 6 k-points): 25 s on 16 vCPUs (AMD EPYC).", "r²SCAN+SOC single point with band energies (20 atoms, 36 k-points, with a search for the band edges over many further k-points): 4.8 min on 16 vCPUs (AMD EPYC).", "r²SCAN+SOC single point with independent-particle optics (20 atoms, 48 k-points, 1,296-point k-mesh for the optics, 152 empty bands): 24 min on 32 vCPUs (AMD EPYC).", "r²SCAN single point with independent-particle optics (20 atoms, 48 k-points, 1,296-point k-mesh for the optics, 76 empty bands): 1.8 min on 16 vCPUs (AMD EPYC).", "r²SCAN single point with independent-particle optics (20 atoms, 60 k-points, 76 empty bands, k·p interpolation between the k-points): 6.6 min on 4 vCPUs (AMD EPYC).", "Together these used 15 vCPU-hours."]}}